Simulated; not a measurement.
{"formula": "Ba2Zn2In", "space_group": "C2/m", "property": "plasma frequency and Fermi velocity", "method": {"name": "r²SCAN", "program": "The DFT code and BoltzTraP2 26.3.1", "known_error": "In our tests on 28 metals, its plasma frequencies missed the measured ones by 13% in the median and were mostly too high, most of all in the magnets Fe and FeSn, at 1.7 and 2.6 times the measured."}, "notes": ["BoltzTraP2 interpolated the bands from 4121 irreducible k-points. The sums over the Fermi surface are at 300 K, without spin–orbit coupling. The plasma frequency is Drude's, unscreened. All electrons are taken to have one mean free path λ, which isn't calculated. Correlations that make electrons heavier are left out."], "values": {"plasma_frequency_eV": 2.3, "rms_fermi_velocity_1e5_m_per_s": 2.97, "resistivity_times_mean_free_path_1e-16_ohm_m2": 30.2, "lowest_plasma_frequency_eV": 2.14, "highest_plasma_frequency_eV": 2.4, "resistivity_times_mean_free_path_along_best_axis_1e-16_ohm_m2": 27.3, "resistivity_times_mean_free_path_along_worst_axis_1e-16_ohm_m2": 34.7}, "structure": {"cell": {"a": 11.738, "b": 5.126, "c": 12.13, "beta": 119.44}, "sites": [["Ba", "4i", 0.0218, 0, 0.3365], ["Ba", "4i", 0.216, 0, 0.1214], ["Zn", "4i", 0.368, 0, 0.4528], ["Zn", "4i", 0.4902, 0, 0.8943], ["In", "4i", 0.2736, 0, 0.6484]], "relaxed_in": "r²SCAN", "starting_structure": "a calculated one from the Alexandria database"}, "ground_state": {"method": "r²SCAN", "program": "dft", "energy_above_hull_meV_per_atom": 60, "magnetic_order": "none"}, "notes_on_the_results": {"notes": ["The plasma frequency is 2.40 eV at 4° from the normal to the bc plane, 2.36 along b and 2.14 at 4° from c, with a root mean square of 2.30. On their own k-mesh, these sums have 0.73 states per eV and atom at the Fermi level.", "The resistivity times λ is 27.3 × 10⁻¹⁶ Ω m² at 3° from the normal to the bc plane, 29.5 along b and 34.7 at 3° from c, with a harmonic mean of 30.2.", "The remaining notes are on the crystal's structure and ground state.", "Another structure of this formula, one from Alexandria in space group Immm, lies 18 meV per atom below the crystal."]}, "run_times": {"this_property": ["r²SCAN single point with band energies, 10 runs (10 atoms, 192 k-points): from 16 s (bands at 82 k-points) to 78 s (bands at 1,543 k-points) on 16 vCPUs, summing to 6.5 min.", "BoltzTraP2, band interpolation and Boltzmann transport, 4 runs (10 atoms): from 2 s (6 bands, 216 irreducible k-points) to 11 s (6 bands, 1,543 irreducible k-points) on 4 vCPUs (AMD EPYC), summing to 21 s.", "BoltzTraP2, band interpolation and Boltzmann transport (10 atoms, 6 bands, 4,121 irreducible k-points): 35 s on 32 vCPUs (AMD EPYC).", "Together these used 2.1 vCPU-hours."]}}